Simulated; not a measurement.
{"formula": "In3AlO6", "space_group": "R-3", "property": "point defect", "of": {"defect": "F on O's site", "site": ["O", "18f", 0.0246, 0.1979, 0.4031]}, "method": {"name": "HSE06 supercell at one k-point, with the atoms held where r²SCAN left them after a search in PBEsol, and corrected for its size", "program": "VASP 6.6.1, with our DFT code for the band gap and the permittivities, and pydefect 0.10.1 for the correction"}, "notes": ["Charges from +1 to −1 were calculated, in a supercell of 80 atoms whose images lie 10.5 Å apart. There, at one mean-value k-point, away from Γ, VASP relaxed twelve defect structures with PBEsol, and then, with r²SCAN, the best at each charge that the defect held. A relaxation stops, often at its first step in the second functional, once it is predicted to gain under 4 meV more in the first or 8 meV in the second, and that gain is counted. One that runs out of steps may have up to 50 meV left. The size correction (after Kumagai and Oba) uses a static permittivity of 10.0 to 11.1 by axis. Of two sites it is on the one that is lowest at a charge of +1, by 0.13 eV in PBEsol. Its other charges were started only there, and on another site its levels may differ.", "Only the nearest neighbours are listed, so longer bonds may be left out.", "The remaining notes are on the crystal's structure and ground state.", "The gap of an oxide of Zn, Cd, In or tetravalent Sn in r²SCAN is often half the real one."], "caution": "Some of these results are doubtful; see the notes after them.", "values": {"host_band_gap_eV": 3.34, "stable_charges": [1, 0], "further_charges_may_be_stable": true, "transition_levels": [{"charges": "+1/0", "above_valence_band_eV": 3.31, "below_conduction_band_eV": 0.03, "kind": "shallow donor"}]}, "structure": {"cell": {"a": 8.851, "c": 10.459}, "sites": [["In", "18f", 0.0422, 0.267, 0.2066], ["Al", "3a", 0, 0, 0], ["Al", "3b", 0, 0, 0.5], ["O", "18f", 0.0246, 0.1979, 0.4031], ["O", "18f", 0.0265, 0.1829, 0.8877]], "relaxed_in": "r²SCAN", "starting_structure": "a calculated one from the Alexandria database"}, "ground_state": {"method": "r²SCAN", "program": "our DFT code", "energy_above_hull_meV_per_atom": 25, "magnetic_order": "none"}, "notes_on_the_results": {"notes": ["VASP then ran HSE06 on two of the defect's structures and on the perfect cell, with the atoms held. Those are the states that were stable in r²SCAN or might become so, and the hybrid hasn't tested any other charge. The valence-band top is the perfect cell's highest level, moved by r²SCAN's step from its k-point to the true top, and the gap of 3.3 eV is HSE06's by our DFT code.", "As the Fermi level rises through the gap, the defect's charge goes from +1 to 0. (+1/0) is shallow: no deeper state of its electron was found, and a hydrogen-like model with a calculated band mass of 0.25 free-electron masses binds it by roughly 0.03 eV. No negative state was found to be stable in the gap.", "Counting from the valence-band top, the study from r²SCAN's energies, in the same gap, has (+1/0) shallow, about 0.03 eV from the conduction-band bottom by a hydrogen-like model.", "At a charge of +1, it has 1 Al at 2.03 Å and 3 In at 2.24 to 2.48 Å, where O had 1 Al at 1.94 Å and 3 In at 2.13 to 2.26 Å.", "In HSE06 some of the charge is in a band at a charge of 0, so that state is left out.", "At a charge of −1 the extra electrons spread widely from each of the search's usual starting structures that settled in PBEsol, whose conduction band lies too low. So four distorted starting structures were relaxed again at a k-point where that band lies 1.26 eV higher. The lowest structure that kept those electrons localised was relaxed in r²SCAN at the usual k-point, but gave no such state there. A DX centre isn't ruled out.", "These further numbers aren't settled. A state at a charge of 0 isn't counted, since some of the charge is in a band. If it is counted, then by HSE06's own states, at +1 and 0, (+1/0) lies 0.47 eV inside the conduction band. The energy of so spread an electron depends on the cell. At its one k-point, the perfect crystal's lowest empty level lies 0.82 eV above the conduction-band bottom, and the electron gains up to 0.14 eV by exchange with itself.", "A shallow level's depth isn't the hybrid's own, since the model takes its mass and permittivity from the study in r²SCAN. HSE06 often makes so wide a gap too narrow, by a few tenths of an eV or, in the widest, by over 2 eV, so levels may lie further from one edge or both than is given, and one just inside the true gap may be missed."], "on_the_method": {"known_error": "Twenty donors' levels were 0.13 eV from measured ones on average, but the eight deeper than 0.1 eV were 0.3 off and the worst 1.2."}}, "run_times": {"this_property": ["Our DFT code, r²SCAN single point (20 atoms, 54 k-points): 8 s on 4 vCPUs (AMD EPYC).", "Our DFT code, HSE06 single point with band energies (20 atoms, 54 k-points, bands at 2 k-points): 81 s on 16 vCPUs (AMD EPYC).", "Our DFT code, r²SCAN single point with band energies (20 atoms, 81 k-points, bands at 4 k-points): 9 s on 4 vCPUs (AMD EPYC).", "Our DFT code, r²SCAN DFPT Γ-point phonons, permittivity and Born charges with their ground state (20 atoms, 81 k-points, further k-points of its own for the field's response): 68 s on 16 vCPUs (AMD EPYC).", "pydefect, finite-size charge corrections, 13 runs: 2 to 3 s each on 4 vCPUs, summing to 27 s.", "Its runs, timed or not, include those on the perfect crystal, and the semilocal search for the defect's structures."]}}